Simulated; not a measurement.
{"formula": "FeSO4·H2O", "space_group": "C2/c", "property": "relaxed structure and ground state", "method": {"name": "HSEsol", "program": "dft", "in_general": "The crystal is relaxed with density functional theory in a plane-wave PAW code, using HSEsol, a hybrid of PBEsol with a quarter of exact exchange at short range, with spin. DFT starts from a learned potential's guess (PET-MAD or PET-OMat) where that lies near the starting structure, and from the starting structure too where the guess goes far. A few collinear magnetic orders are tried wherever a moment survives, and the relaxation keeps the starting symmetry unless such an order lowers it. All this is at 0 K, for perfectly ordered crystals, without zero-point energy, spin–orbit coupling, a Hubbard U or long-range dispersion forces. Here r²SCAN relaxes each crystal first and searches its magnetic orders. HSEsol then relaxes it again on a coarser k-mesh, and its energy is corrected to the usual mesh by the change that r²SCAN shows between the two. In HSE06, where we tested it, that leaves an error of about 2 meV per atom in an insulator, and up to 20 in a metal. Where both functionals give a crystal no moments and a gap of over 0.15 eV, and r²SCAN shows that the coarser mesh displaces its structure, that is corrected in the same way.", "caveats": ["HSEsol keeps HSE06's screening length, which HSE06's authors chose partly by its agreement with 13 solids' measured band gaps, and this crystal may have been among them."]}, "structure": {"cell": {"a": 6.826, "b": 7.731, "c": 7.573, "beta": 115.74}, "sites": [["Fe", "4c", 0.25, 0.25, 0], ["H", "8f", 0.0898, 0.0385, 0.7079], ["S", "4e", 0, 0.4144, 0.25], ["O", "4e", 0, 0.8877, 0.25], ["O", "8f", 0.0169, 0.3079, 0.0989], ["O", "8f", 0.1951, 0.473, 0.8381]], "relaxed_in": "HSEsol", "starting_structure": "a measured one from the Crystallography Open Database", "before_relaxation": {"space_group": "C2/c", "cell": {"a": 7.116, "b": 7.518, "c": 7.599, "beta": 116.31}, "sites": [["Fe", "4c", 0.25, 0.25, 0], ["H", "8f", 0.0475, 0.0166, 0.6871], ["S", "4e", 0, 0.3962, 0.25], ["O", "4e", 0, 0.8989, 0.25], ["O", "8f", 0.0289, 0.2839, 0.1058], ["O", "8f", 0.1868, 0.4918, 0.8499]]}}, "values": {"volume_Å3_per_atom": 10.0, "density_g_per_cm3": 3.13, "formation_energy_eV_per_atom": -1.49, "band_gap_eV": 4.12, "least_direct_gap_eV": 4.12, "magnetic_order": "antiferromagnetic", "net_spin_moment_μB_per_formula_unit": 0.0, "largest_atomic_spin_moment_μB": 3.46}, "measured": ["Measured at 298 K: a = 7.116 Å, b = 7.518 Å, c = 7.599 Å and β = 116.31° (Kaduk, Acta Crystallographica B, 2002; COD 2103101). The relaxed volume is 1.2% smaller. In the measured cell, the relaxed fractional coordinates put every atom but H within 0.20 Å of its measured place, and every H within 0.32 Å. A measured place of H is often rough, above all where it was found with X-rays, which hardly see H and put it too near the atom that it is bonded to."], "notes_on_the_results": {"notes": ["Relaxed FeSO₄·H₂O: space group C2/c, 18 atoms in the primitive cell, 10.00 Å³ per atom, 3.13 g/cm³", "Neighbours: Fe has 6 O (2 at 2.05, 2 at 2.08 and 2 at 2.20 Å) [FeO₆ octahedron, angles 86 to 94°]. H has 1 O at 0.99 Å, and faces 1 O at 1.73 Å (O–H···O 160°). S has 4 O (2 at 1.45 and 2 at 1.48 Å). O1 has 2 H at 0.99 Å (109° apart) and 2 Fe at 2.20 Å (Fe–O–Fe 122°). O2 has 1 S at 1.45 Å and 1 Fe at 2.08 Å (S–O–Fe 138°). O3 has 1 S at 1.48 Å and 1 Fe at 2.05 Å (S–O–Fe 131°). The shortest Fe–Fe distance is 3.84 Å.", "DFT ends in this structure both from the starting structure and from a learned potential's guess. Those two relaxations were in r²SCAN, from whose result HSEsol went on.", "Formation energy: −1.490 eV per atom, from ferromagnetic bcc Fe (space group Im-3m), H₂ molecules, orthorhombic S₈ (space group Fddd) and O₂ molecules.", "Magnetism: antiferromagnetic, with no net moment. Spins are opposed in all of the Fe–Fe pairs at 3.84 Å and in all at 5.16 Å. The spins form alternating (100) layers, 3.1 Å apart. The moments within atomic spheres, whose radii are about 0.4 of each atom's shortest bond and so grow with it, are Fe ±3.46 μB. r²SCAN searched the magnetic orders from nine collinear starts, and its best with opposed spins was then relaxed in HSEsol, as were parallel spins. In HSEsol it lies 10.0 meV per Fe below them. In r²SCAN itself, the best order with opposed spins lies 14.1 meV per Fe below parallel spins.", "r²SCAN had relaxed the crystal to 10.13 Å³ per atom.", "Band gap (HSEsol): 4.12 eV, direct. That is in the zone of the magnetic cell, which is twice as large as the crystal's primitive cell and folds its bands. On this structure r²SCAN's gap is 1.33 eV, and direct."]}, "run_times": {"this_calculation": ["r²SCAN single point, 10 runs: from 8 s (18 atoms, 36 k-points, light settings) to 23 s (36 atoms, 18 k-points, spin-polarised, light settings) on 4 vCPUs, summing to 2.2 min.", "r²SCAN single point, 11 runs (spin-polarised): from 6 s (36 atoms, 24 k-points, light settings) to 21 s (36 atoms, 120 k-points) on 16 vCPUs, summing to 2.2 min.", "r²SCAN relaxation, 2 runs (18 atoms, spin-polarised, 8 steps): 10 s (32 k-points) and 13 s (48 k-points) on 16 vCPUs (Intel Xeon).", "HSEsol single point, 4 runs (spin-polarised): from 1.9 min (18 atoms, 48 k-points) to 14 min (36 atoms, 24 k-points) on 16 vCPUs, summing to 26 min.", "PBEsol+U single point, 4 runs (spin-polarised): from 8 s to 18 s (both of those: 36 atoms, 8 k-points) on 4 vCPUs (AMD EPYC), summing to 47 s.", "PBEsol+U search for the lowest filling of the orbitals, 2 runs (spin-polarised, light settings): 30 s (18 atoms, 18 k-points) and 42 s (36 atoms, 8 k-points) on 4 vCPUs (AMD EPYC).", "HSEsol relaxation, 2 runs (spin-polarised, 8 steps): 15 min (18 atoms, 48 k-points) and 35 min (36 atoms, 24 k-points) on 16 vCPUs (AMD EPYC).", "r²SCAN single point with band energies, 2 runs (36 atoms, 120 k-points, spin-polarised): 20 s (bands at 19 k-points) and 59 s (bands at 75 k-points) on 16 vCPUs (AMD EPYC).", "HSEsol single point with band energies (36 atoms, 3×3×3 k-mesh, bands at 1 k-point, spin-polarised): 5.0 min on 16 vCPUs (AMD EPYC).", "Together these used 23 vCPU-hours."]}}